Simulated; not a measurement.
{"formula": "Rb2LiLuSb2", "space_group": "Ibam", "property": "spin–orbit splittings at the band edges", "method": {"name": "r²SCAN with spin–orbit coupling", "program": "dft", "known_error": "In our tests on 11 semiconductors with no atom heavier than tellurium, r²SCAN's split-off energies were typically 5% under the measured ones (in Carrier and Wei, arXiv:cond-mat/0403409), while its gaps are usually too narrow, and its spin splittings have had only one test against measurement (Sakano et al., arXiv:1205.3005)."}, "notes": ["The bands, and so the gap, were made self-consistent with spin–orbit coupling, with no atom moved.", "The crystal has an inversion, which with time reversal keeps every level twofold, so no band's spins are split.", "Coordinates of k are in the reciprocal axes of the conventional cell.", "The remaining notes are on the crystal's structure and ground state.", "The gap in r²SCAN+rVV10 is typically 20 to 30% too narrow, by our tests."], "structure": {"cell": {"a": 7.152, "b": 16.496, "c": 7.215}, "sites": [["Rb", "8j", 0.2216, 0.1774, 0], ["Li", "4a", 0, 0, 0.25], ["Lu", "4b", 0.5, 0, 0.25], ["Sb", "8j", 0.2434, 0.4056, 0]], "relaxed_in": "r²SCAN+rVV10", "starting_structure": "a guess, made by putting other elements into another crystal's structure, and relaxing or resizing it with learned potentials"}, "values": {"r²SCAN_gap_without_the_coupling_eV": 1.44, "r²SCAN_gap_with_the_coupling_eV": 1.42, "valence_top_at": "near k = (0.48, 0.02, 0)", "conduction_bottom_at": "near k = (0.4, 0.99, 0.01)", "valence_spin_splitting_meV": 0, "valence_spin_splitting_coefficient_α_eV_Å": 0, "conduction_spin_splitting_meV": 0, "conduction_spin_splitting_coefficient_α_eV_Å": 0}, "ground_state": {"method": "r²SCAN+rVV10", "program": "dft", "energy_above_hull_meV_per_atom": 0, "magnetic_order": "none"}, "notes_on_the_results": {"notes": ["Without the coupling, neither edge is a threefold level that lies clear of the other bands, so no split-off energy is given."]}, "run_times": {"this_property": ["r²SCAN single point, 2 runs (12 atoms): 14 s (32 k-points) and 22 s (120 k-points) on 4 vCPUs (Intel Xeon).", "r²SCAN single point with band energies, 2 runs (12 atoms, 32 k-points): 23 s (bands at 32 k-points) and 24 s (bands at 18 k-points) on 4 vCPUs (Intel Xeon).", "r²SCAN+SOC single point with band energies (12 atoms, 32 k-points, with a search for the band edges over many further k-points): 39 s on 16 vCPUs (Intel Xeon).", "Together these used 16 vCPU-minutes."]}}